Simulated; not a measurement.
{"material": "amorphous Ti₀.₉Sm₀.₁O₁.₁₉N₀.₅₁ on monolayer MoS₂", "family": "amorphous insulators on monolayer channels", "design": {"channel": "MoS2", "host": "Ti", "guest": "Sm", "share": 0.1, "nitrogen": 0.3}, "what": "one periodic stack of amorphous Ti₀.₉Sm₀.₁O₁.₁₉N₀.₅₁ and monolayer MoS₂, with two interfaces", "formula": "Mo12Sm4Ti37H8N22O51S24", "method": "A stack is periodic, with one perfect trigonal prismatic sheet of 12 formula units between the two faces of a film of the insulator. The film was melted and quenched alone by the learned potential PET-MAD, with every mass set to 25 u, and four hydrogens on each face, which extra anions balance (two H₂O in an oxide). Restraints kept it within 21 Å, the anions apart, and each hydrogen on an anion near its face. That potential, with D3's dispersion, laid the sheet on the film and set the stack's height. Then r²SCAN+rVV10 relaxed its atoms for up to about eight steps at Γ, and r²SCAN at one other k-point lined up the sheet and the film's middle by the potentials at their atoms. The insulator's edges are medians over 6 cells of the glass alone, which PET-MAD quenched and r²SCAN relaxed. They are from PBE0 with 1/ε∞ of exact exchange, in one snapshot of PET-MAD's zero-point and 300 K vibrations. The sheet is cut from the 2H crystal, as r²SCAN+rVV10 relaxes that. Its edges are the free sheet's in HSE06, each moved as spin–orbit coupling moves r²SCAN's. The code is our DFT code, but for the crystal, the spin–orbit shifts and the glass's ε∞, which are VASP's.", "check_against_measurements": {"summary": "This method failed its check, against 20 barriers for holes by photoemission on MoS₂ and WS₂ of one or more layers. A change of insulator was 1.31 eV off (root mean square), where 0.5 was allowed and predicting no change gives 1.28. The values were 1.0 eV off, and the worst, one each of TiO₂ and ZnO, 2.5 eV. Three changes of channel on silica were 0.95 eV off, against 0.57. Six conduction edges by internal photoemission were from 0.4 eV too low to 1.4 eV too high. These figures are from before hydrogen was tethered to the anions in the melt. The channel's gap, which the barrier for electrons subtracts, is unchecked, as are the density, the permittivity and the bonds.", "properties": {}}, "known_limit": "Where our DFT code holds a lanthanide's 4f shell in the core, it uses pslibrary's PAW files with an added f projector. That projector was set by agreement with VASP, so a repeat in VASP isn't wholly independent.", "caveats": ["The barriers rest on the dipoles of the film's faces, which the potential and the assumed amount of hydrogen set, and the standard errors leave that out. The potential feels no long-range field, and nothing keeps a film unpolarised. So a stack's barriers are for the film's middle, between faces whose own can differ by 2 eV. An insulator that is grown on a sheet may meet it quite differently, and its screening of the sheet's gap isn't included.", "A stack has a gap if r²SCAN gives it over 0.3 eV at its one k-point. The others are averaged in, and the mean is unsound if they are the majority.", "The learned potential treated Sm as Y. DFT has Sm with its 4f shell in the core, so the edges leave out any 4f levels.", "By our own rule, a cell is partly crystallised if its cations' strongest Bragg peak is over half a perfect crystal's. Glassy ones have 0.15 to 0.4 of it, and some lie between.", "The hybrid's gaps of these glasses can miss those of real films by about 2 eV either way. Silica's is 9.9 eV against a measured 8.9 (Afanas'ev and Stesmans, 2000).", "The quick quench leaves defects in some films, such as molecules of water, or silicon with under four anions."], "against_photoemission": "This very pair wasn't compared. In the check's TiO₂ on monolayer MoS₂, the barrier for holes is within 0.1 eV of one group's measured value. In the check's TiO₂ on multilayer MoS₂, the barrier for holes is 2.49 eV above one group's measured value. Those two groups' measurements conflict by about 2.5 eV, once the calculated change with thickness is allowed for. Nitrogen moves the valence edge, and this design may miss by another amount.", "this_stack": {"electron_barrier_ev": 0.653, "hole_barrier_ev": 0.499, "r2scan_gap_at_one_k_point_ev": 1.876}, "mean_of_all_stacks": {"electron_barrier_ev": 0.571, "hole_barrier_ev": 0.584, "percent_with_a_gap": 93.75}, "partly_crystallised": false, "strongest_bragg_peak_of_the_cations": 0.304, "closest_pair_across_without_hydrogen": {"atoms": "S–O", "angstrom": 2.85}, "hydrogens_on_no_anion": 0, "oxygens_with_two_or_more_hydrogens": 2, "quench_ps": 14.7, "structure_from_learned_potential": {"lattice_angstrom": [[11.0, 0.0, 0.0], [-5.5, 9.526, 0.0], [0.0, 0.0, 24.475]], "sites_fractional": [["Mo", 0.1701, 0.6812, 0.0501], ["S", 0.8374, 0.3477, 0.9869], ["S", 0.8366, 0.3482, 0.114], ["Mo", 0.3372, 0.0164, 0.0499], ["S", 0.0031, 0.6807, 0.9866], ["S", 0.0035, 0.6817, 0.1135], ["Mo", 0.1697, 0.1805, 0.0502], ["S", 0.837, 0.8479, 0.9864], ["S", 0.8369, 0.8475, 0.1134], ["Mo", 0.337, 0.5138, 0.0504], ["S", 0.0035, 0.1811, 0.9868], ["S", 0.0033, 0.1804, 0.1139], ["Mo", 0.5039, 0.8485, 0.05], ["S", 0.1693, 0.5119, 0.9876], ["S", 0.1703, 0.5147, 0.1139], ["Mo", 0.5043, 0.348, 0.0502], ["S", 0.17, 0.0148, 0.9863], ["S", 0.1696, 0.0143, 0.1134], ["Mo", 0.6707, 0.6809, 0.0498], ["S", 0.3371, 0.3474, 0.9869], ["S", 0.3369, 0.3473, 0.1137], ["Mo", 0.8372, 0.0142, 0.0501], ["S", 0.5032, 0.6808, 0.9864], ["S", 0.5044, 0.6816, 0.1134], ["Mo", 0.6706, 0.1817, 0.0502], ["S", 0.3381, 0.8503, 0.9871], ["S", 0.3367, 0.8503, 0.1126], ["Mo", 0.8367, 0.5141, 0.0502], ["S", 0.5048, 0.1822, 0.9865], ["S", 0.504, 0.1819, 0.1137], ["Mo", 0.0035, 0.8479, 0.0498], ["S", 0.6706, 0.5142, 0.9866], ["S", 0.6706, 0.5152, 0.1136], ["Mo", 0.0028, 0.3468, 0.0507], ["S", 0.6709, 0.0152, 0.9866], ["S", 0.6705, 0.0149, 0.1136], ["O", 0.6296, 0.4416, 0.5393], ["O", 0.2212, 0.6805, 0.8887], ["Ti", 0.2024, 0.0935, 0.5429], ["O", 0.5682, 0.124, 0.3536], ["O", 0.1896, 0.9464, 0.4019], ["Ti", 0.9142, 0.9624, 0.7823], ["O", 0.3384, 0.639, 0.5371], ["Ti", 0.9026, 0.2937, 0.4739], ["O", 0.9198, 0.6596, 0.5452], ["O", 0.8953, 0.8053, 0.4126], ["Ti", 0.844, 0.2226, 0.7859], ["O", 0.8324, 0.9534, 0.6022], ["Ti", 0.4987, 0.3863, 0.4677], ["Ti", 0.8787, 0.8209, 0.5599], ["N", 0.0391, 0.069, 0.7118], ["Ti", 0.3198, 0.6819, 0.2884], ["N", 0.6073, 0.5559, 0.7343], ["O", 0.4939, 0.2123, 0.4388], ["Ti", 0.4517, 0.0719, 0.4909], ["O", 0.1397, 0.611, 0.3139], ["Ti", 0.0605, 0.9708, 0.4316], ["N", 0.2411, 0.9851, 0.7096], ["O", 0.2824, 0.5964, 0.4258], ["O", 0.4886, 0.6146, 0.6241], ["O", 0.8389, 0.3648, 0.8184], ["Ti", 0.5214, 0.2575, 0.5892], ["O", 0.9827, 0.329, 0.7322], ["O", 0.0968, 0.9797, 0.8036], ["Ti", 0.9961, 0.5319, 0.7605], ["Ti", 0.9108, 0.9136, 0.669], ["Ti", 0.6695, 0.286, 0.399], ["N", 0.2888, 0.3027, 0.7029], ["Ti", 0.1958, 0.5468, 0.4907], ["N", 0.8112, 0.4542, 0.717], ["O", 0.9883, 0.6234, 0.3913], ["Ti", 0.621, 0.6515, 0.803], ["N", 0.9533, 0.7832, 0.7146], ["O", 0.3291, 0.1303, 0.6123], ["Ti", 0.1759, 0.3862, 0.7449], ["Sm", 0.6367, 0.3703, 0.7882], ["Ti", 0.7285, 0.2763, 0.6724], ["O", 0.1236, 0.3487, 0.4893], ["O", 0.999, 0.6591, 0.8086], ["Sm", 0.4731, 0.58, 0.3829], ["Ti", 0.4509, 0.4846, 0.6829], ["Ti", 0.8314, 0.4605, 0.5377], ["O", 0.5263, 0.4122, 0.6338], ["N", 0.7809, 0.4262, 0.3449], ["O", 0.4025, 0.2332, 0.5264], ["O", 0.7637, 0.1689, 0.4154], ["N", 0.7778, 0.3598, 0.4737], ["Sm", 0.2241, 0.7675, 0.3962], ["N", 0.6114, 0.8042, 0.428], ["Ti", 0.7271, 0.0325, 0.5755], ["Ti", 0.235, 0.158, 0.7639], ["O", 0.3426, 0.3576, 0.4095], ["Ti", 0.1889, 0.1396, 0.6509], ["O", 0.6054, 0.509, 0.8413], ["N", 0.4813, 0.7183, 0.8044], ["O", 0.7968, 0.7996, 0.8173], ["O", 0.457, 0.9452, 0.4456], ["O", 0.2827, 0.9656, 0.5262], ["Ti", 0.7859, 0.6113, 0.6955], ["Ti", 0.8035, 0.5969, 0.3804], ["O", 0.3647, 0.5387, 0.3003], ["O", 0.4747, 0.5424, 0.4838], ["O", 0.7512, 0.3534, 0.6042], ["N", 0.1743, 0.5334, 0.7904], ["Ti", 0.1239, 0.8321, 0.6632], ["N", 0.4574, 0.878, 0.7004], ["N", 0.0047, 0.1025, 0.3944], ["O", 0.1883, 0.7611, 0.6048], ["Ti", 0.6525, 0.9824, 0.7079], ["O", 0.1564, 0.7022, 0.4836], ["O", 0.0116, 0.3684, 0.4053], ["Ti", 0.5701, 0.9668, 0.3763], ["Ti", 0.4361, 0.0545, 0.7256], ["O", 0.1944, 0.2808, 0.7995], ["N", 0.738, 0.9826, 0.34], ["Sm", 0.3815, 0.738, 0.6174], ["Ti", 0.5424, 0.7333, 0.4984], ["N", 0.7795, 0.688, 0.6279], ["O", 0.5611, 0.8733, 0.5599], ["N", 0.6672, 0.1309, 0.7517], ["O", 0.8857, 0.093, 0.8154], ["O", 0.123, 0.6824, 0.7159], ["N", 0.4179, 0.8104, 0.3403], ["O", 0.1825, 0.1511, 0.4727], ["O", 0.5661, 0.1287, 0.5525], ["Ti", 0.9716, 0.4629, 0.3466], ["Ti", 0.7653, 0.8529, 0.3817], ["Ti", 0.1172, 0.7886, 0.5356], ["N", 0.6991, 0.7364, 0.5313], ["Ti", 0.62, 0.5839, 0.584], ["Ti", 0.8846, 0.1621, 0.3594], ["O", 0.3198, 0.5617, 0.7056], ["O", 0.6976, 0.6826, 0.345], ["O", 0.7637, 0.9025, 0.7233], ["Ti", 0.1187, 0.8286, 0.7756], ["O", 0.9969, 0.4556, 0.5295], ["N", 0.037, 0.9136, 0.5116], ["N", 0.5386, 0.1939, 0.6736], ["O", 0.4893, 0.3816, 0.3085], ["O", 0.4177, 0.1818, 0.7796], ["O", 0.2943, 0.8467, 0.7927], ["O", 0.3604, 0.7568, 0.2201], ["O", 0.734, 0.1049, 0.6474], ["O", 0.9363, 0.2993, 0.3078], ["O", 0.8296, 0.1369, 0.5213], ["Ti", 0.3411, 0.7151, 0.759], ["O", 0.1424, 0.1916, 0.5884], ["N", 0.6484, 0.4809, 0.4223], ["Ti", 0.1569, 0.2723, 0.4286], ["N", 0.0576, 0.9272, 0.6192], ["H", 0.5811, 0.3902, 0.3041], ["H", 0.4342, 0.8499, 0.2115], ["H", 0.4322, 0.2906, 0.3249], ["H", 0.3864, 0.4794, 0.2782], ["H", 0.2426, 0.7546, 0.8625], ["H", 0.1365, 0.6644, 0.9068], ["H", 0.4818, 0.7621, 0.8415], ["H", 0.1784, 0.5359, 0.8323]]}, "structure_after_r2scan": {"lattice_angstrom": [[11.0, 0.0, 0.0], [-5.5, 9.526, 0.0], [0.0, 0.0, 24.475]], "sites_fractional": [["Mo", 0.222, 0.7438, 0.0453], ["S", 0.8888, 0.4105, 0.9808], ["S", 0.8869, 0.4102, 0.1087], ["Mo", 0.3884, 0.0786, 0.0445], ["S", 0.0556, 0.7432, 0.9807], ["S", 0.0547, 0.7442, 0.1083], ["Mo", 0.2213, 0.2438, 0.0445], ["S", 0.8883, 0.9105, 0.9803], ["S", 0.8883, 0.9101, 0.108], ["Mo", 0.3884, 0.5768, 0.0452], ["S", 0.0548, 0.2442, 0.9807], ["S", 0.0543, 0.2422, 0.1087], ["Mo", 0.5553, 0.9109, 0.0445], ["S", 0.2201, 0.574, 0.9827], ["S", 0.2212, 0.5761, 0.109], ["Mo", 0.5552, 0.411, 0.0442], ["S", 0.2215, 0.0778, 0.9804], ["S", 0.221, 0.0769, 0.1082], ["Mo", 0.7216, 0.7439, 0.0442], ["S", 0.388, 0.4109, 0.9807], ["S", 0.3884, 0.4099, 0.1085], ["Mo", 0.8883, 0.0769, 0.0443], ["S", 0.5538, 0.7432, 0.9806], ["S", 0.5557, 0.7446, 0.1086], ["Mo", 0.7214, 0.244, 0.0443], ["S", 0.3884, 0.912, 0.9816], ["S", 0.3897, 0.913, 0.1081], ["Mo", 0.8882, 0.5771, 0.0445], ["S", 0.5552, 0.2445, 0.9802], ["S", 0.5552, 0.2447, 0.1082], ["Mo", 0.055, 0.9105, 0.0441], ["S", 0.7221, 0.5774, 0.9804], ["S", 0.7216, 0.5776, 0.1081], ["Mo", 0.0538, 0.4091, 0.0455], ["S", 0.7217, 0.0773, 0.9805], ["S", 0.722, 0.0775, 0.1081], ["O", 0.613, 0.4081, 0.5435], ["O", 0.2847, 0.7295, 0.8834], ["Ti", 0.1887, 0.0576, 0.5502], ["O", 0.5646, 0.1012, 0.3579], ["O", 0.1756, 0.936, 0.4043], ["Ti", 0.8942, 0.9419, 0.7834], ["O", 0.3136, 0.6242, 0.5337], ["Ti", 0.8929, 0.2768, 0.4789], ["O", 0.8969, 0.6322, 0.5428], ["O", 0.8772, 0.7927, 0.4164], ["Ti", 0.8343, 0.2075, 0.7898], ["O", 0.8062, 0.9274, 0.604], ["Ti", 0.4918, 0.3607, 0.4717], ["Ti", 0.849, 0.7885, 0.5623], ["N", 0.0218, 0.0532, 0.715], ["Ti", 0.3056, 0.67, 0.2831], ["N", 0.589, 0.5408, 0.7335], ["O", 0.4864, 0.1907, 0.4427], ["Ti", 0.4398, 0.0448, 0.4956], ["O", 0.1364, 0.5949, 0.3167], ["Ti", 0.0454, 0.9524, 0.4366], ["N", 0.2173, 0.9638, 0.7108], ["O", 0.2898, 0.5736, 0.4275], ["O", 0.4618, 0.5884, 0.6231], ["O", 0.8336, 0.3565, 0.8205], ["Ti", 0.5067, 0.2287, 0.5948], ["O", 0.9647, 0.3091, 0.7336], ["O", 0.0774, 0.9622, 0.8051], ["Ti", 0.973, 0.5145, 0.7665], ["Ti", 0.8935, 0.9019, 0.6696], ["Ti", 0.6629, 0.2603, 0.4043], ["N", 0.2697, 0.2872, 0.706], ["Ti", 0.1747, 0.5245, 0.4851], ["N", 0.7965, 0.4412, 0.7196], ["O", 0.9762, 0.6281, 0.3818], ["Ti", 0.5973, 0.6367, 0.8016], ["N", 0.9303, 0.7655, 0.7143], ["O", 0.3125, 0.0947, 0.6172], ["Ti", 0.1585, 0.3728, 0.7465], ["Sm", 0.6136, 0.3508, 0.791], ["Ti", 0.7129, 0.2554, 0.6783], ["O", 0.1045, 0.326, 0.4926], ["O", 0.9838, 0.6494, 0.8124], ["Sm", 0.4559, 0.5452, 0.3717], ["Ti", 0.4325, 0.466, 0.6818], ["Ti", 0.8135, 0.4344, 0.5427], ["O", 0.4999, 0.3864, 0.6336], ["N", 0.7648, 0.4026, 0.3509], ["O", 0.3907, 0.1962, 0.5313], ["O", 0.7747, 0.1618, 0.4167], ["N", 0.7569, 0.3296, 0.4793], ["Sm", 0.2171, 0.7587, 0.3939], ["N", 0.5861, 0.7668, 0.4257], ["Ti", 0.7031, 0.0109, 0.5767], ["Ti", 0.2112, 0.1438, 0.7681], ["O", 0.3467, 0.3431, 0.4185], ["Ti", 0.1782, 0.1222, 0.6551], ["O", 0.5717, 0.4939, 0.8417], ["N", 0.4623, 0.7085, 0.8027], ["O", 0.7753, 0.7775, 0.8173], ["O", 0.4484, 0.9236, 0.4459], ["O", 0.27, 0.9295, 0.5283], ["Ti", 0.7646, 0.5926, 0.6935], ["Ti", 0.7873, 0.5757, 0.3808], ["O", 0.3572, 0.5275, 0.2865], ["O", 0.4576, 0.5063, 0.5098], ["O", 0.7312, 0.3273, 0.6093], ["N", 0.1544, 0.519, 0.7929], ["Ti", 0.0975, 0.8099, 0.6643], ["N", 0.4378, 0.8627, 0.7014], ["N", 0.0136, 0.1045, 0.399], ["O", 0.1494, 0.7288, 0.6062], ["Ti", 0.6331, 0.965, 0.712], ["O", 0.1287, 0.6717, 0.4781], ["O", 0.0095, 0.4083, 0.4182], ["Ti", 0.5589, 0.9393, 0.3771], ["Ti", 0.4043, 0.0259, 0.7298], ["O", 0.1735, 0.2698, 0.8022], ["N", 0.7345, 0.9616, 0.3431], ["Sm", 0.3554, 0.7182, 0.617], ["Ti", 0.5128, 0.7027, 0.4981], ["N", 0.7549, 0.655, 0.624], ["O", 0.5428, 0.8487, 0.5567], ["N", 0.6587, 0.1173, 0.7563], ["O", 0.8731, 0.0749, 0.818], ["O", 0.1061, 0.6684, 0.7205], ["N", 0.4129, 0.7932, 0.3357], ["O", 0.1753, 0.1252, 0.48], ["O", 0.5527, 0.0968, 0.5582], ["Ti", 0.9633, 0.453, 0.3519], ["Ti", 0.7425, 0.8179, 0.3821], ["Ti", 0.0912, 0.7539, 0.5339], ["N", 0.68, 0.7196, 0.5294], ["Ti", 0.5789, 0.5473, 0.5757], ["Ti", 0.8811, 0.1388, 0.3617], ["O", 0.3003, 0.5479, 0.7069], ["O", 0.6889, 0.6547, 0.3413], ["O", 0.7454, 0.8851, 0.7245], ["Ti", 0.1025, 0.8138, 0.777], ["O", 0.9787, 0.4328, 0.5354], ["N", 0.0242, 0.887, 0.5152], ["N", 0.5236, 0.1755, 0.6805], ["O", 0.4718, 0.3525, 0.316], ["O", 0.3886, 0.1583, 0.7833], ["O", 0.2871, 0.8488, 0.7903], ["O", 0.3093, 0.7456, 0.2167], ["O", 0.7126, 0.081, 0.6508], ["O", 0.9433, 0.2906, 0.3171], ["O", 0.8143, 0.1137, 0.5238], ["Ti", 0.3202, 0.6993, 0.7575], ["O", 0.1404, 0.1744, 0.5915], ["N", 0.6378, 0.4734, 0.4294], ["Ti", 0.1608, 0.2506, 0.4395], ["N", 0.0392, 0.9133, 0.6214], ["H", 0.5653, 0.3644, 0.312], ["H", 0.3697, 0.8376, 0.2018], ["H", 0.4181, 0.2621, 0.3336], ["H", 0.3464, 0.4575, 0.2604], ["H", 0.2961, 0.7977, 0.8553], ["H", 0.1994, 0.7105, 0.9022], ["H", 0.4415, 0.731, 0.8416], ["H", 0.1691, 0.5186, 0.834]]}, "definitions": "The barrier for holes is the channel's valence edge less the insulator's, and that for electrons is the insulator's conduction edge less the channel's. By our own rule, the glass's valence edge passes over one filled level for every 20 anions, which in oxides usually puts it 0.2 to 0.7 eV under the highest, and with nitrogen can put it further. Its conduction edge passes over up to as many empty levels that are spread over fewer than ten atoms.", "run_times": ["r²SCAN and HSE06 on the channel in our DFT code, 2 runs (3 to 12 atoms): 8 to 30 s each on 16 vCPUs (AMD EPYC, Intel Xeon).", "melt, quench and vibrations of the glass with PET-MAD, 6 runs (105 atoms): 2,198 to 2,518 s each on 4 vCPUs (AMD EPYC).", "r²SCAN relaxation of the glass in our DFT code, 6 runs (105 atoms): 183 to 1,029 s each on 16 vCPUs (AMD EPYC, Intel Xeon).", "levels of the glass in our DFT code, once with HSE06 and twice with dielectric-dependent PBE0, 6 runs (105 atoms): 328 to 604 s each on 16 vCPUs (AMD EPYC, Intel Xeon).", "melt and quench of the film with PET-MAD, 16 runs (122 atoms): 1,576 to 4,232 s each on 4 vCPUs (AMD EPYC).", "relaxation of the sheet on the film with PET-MAD and D3, 16 runs (158 atoms): 434 to 843 s each on 4 vCPUs (AMD EPYC).", "r²SCAN+rVV10 relaxation of the stack in our DFT code, 16 runs (158 atoms): 72 to 212 s each on 16 vCPUs (AMD EPYC, Intel Xeon)."]}